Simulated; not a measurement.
{"formula": "Ca3AlP3", "space_group": "Pnma", "property": "Bader charges", "method": {"name": "r²SCAN, with Bader's analysis of the density", "program": "our DFT code", "known_error": "In our tests on over 100 crystals, our DFT code's and VASP's mean charges of an element differed by 0.01 e in the median, and by about 0.3 e at most, in perchlorates, where our DFT code's match a calculation with all the electrons."}, "notes": ["Sites are numbered by element in the order of the structure's list, and are given only where an element's atoms differ by 0.05 e or more.", "A Bader charge is not an oxidation state: in a salt it's usually smaller, and in an alloy it also counts how the atoms share the space.", "Our own script averages the atoms' charges, and gives any maximum of the density on a bond between two like atoms of a non-metal or metalloid to those atoms.", "The remaining notes are on the crystal's structure and ground state.", "The gap in r²SCAN is typically 20 to 30% too narrow, by our tests."], "caution": "The crystal's structure or ground state is in some doubt; see the notes after the results.", "structure": {"cell": {"a": 11.985, "b": 4.072, "c": 13.081}, "sites": [["Ca", "4c", 0.0716, 0.25, 0.1043], ["Ca", "4c", 0.2732, 0.25, 0.2902], ["Ca", "4c", 0.3548, 0.25, 0.001], ["Al", "4c", 0.0568, 0.25, 0.7027], ["P", "4c", 0.0414, 0.25, 0.3506], ["P", "4c", 0.0976, 0.25, 0.8822], ["P", "4c", 0.24, 0.25, 0.6271]], "relaxed_in": "r²SCAN", "starting_structure": "a calculated one from the Alexandria database"}, "values": {"mean_charges_e": {"Ca": 1.43, "Al": 2.07, "P": -2.13}, "charges_of_unlike_sites_e": {"P1": -2.18, "P2": -2.1, "P3": -2.09}, "mean_basin_volumes_Å3": {"Ca": 14.1, "Al": 6.8, "P": 36.8}}, "ground_state": {"method": "r²SCAN", "program": "our DFT code", "energy_above_hull_meV_per_atom": 0, "magnetic_order": "none"}, "notes_on_the_results": {"notes": ["The remaining notes are on the crystal's structure and ground state.", "Learned potentials relaxed some other structures of this formula and put them higher, and DFT didn't calculate them, so one may still be lower."]}, "run_times": {"this_property": ["Our DFT code, r²SCAN single point with Bader charges (28 atoms, 84 k-points): 19 s on 16 vCPUs (AMD EPYC)."]}}